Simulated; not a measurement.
{"material": "amorphous SiO₂/largely crystalline HfO₂ with an oxide layer of 75% Nb and 25% Li", "family": "dipole layers between amorphous silica and largely crystalline hafnia", "design": {"dopant": "Li", "codopant": "Nb", "share": 75}, "added_cations_1e14_per_cm2": {"Li": 1.81, "Nb": 5.44}, "method": "Learned potentials made this structure. NEP89 quenched the two films, and PET-MAD relaxed them, and then, with every mass set to 25 u, melted the middle of the stack at 5000 K, held it at 3200 K for 4.5 ps, cooled it to 1400 K in 9 ps and then to 100 K, and relaxed it. r²SCAN at 500 eV (PAW, Γ point, dipole correction) then relaxed it for up to 12 steps, towards 0.12 eV/Å. Atoms tagged 0 stayed where the potentials put them, and those tagged 2 moved as one body. The undoped stacks' and crystalline oxides' values were calculated beforehand in the DFT code, with the same PAW files. A threshold shift is the vacuum step of a blank, which is the same stack with a layer of HfO₂, less this stack's.", "check_against_measurements": "This method missed its check: for six elements, differences between mean shifts were 0.32 V off, where 0.25 was allowed and predicting no change gives 0.44. That supports a large change's direction, and not its size. The other quantities are unchecked. No measured shift was compared for Li. No measured shift was compared for Nb.", "limits": "There is no silicon channel, gate metal or fixed charge, and the layer was put at the interface by hand. The potentials have no explicit long-range electrostatics. PET-MAD's energies favour large dipoles more than r²SCAN's do, so it probably exaggerates differences between layers. The slab's free faces can set its gap. The melt's height is fixed by an assumed volume for each oxide, which the added thickness mostly repeats.", "note": "This is one small glass. Its step scatters from glass to glass by 0.6 to 1.2 V, depending on the layer, so only the mean of many is a prediction. A state's shares are as the DFT code divides it among the atoms, and another division would give other shares.", "zero_of_the_shifts": "The blank only adds HfO₂ to HfO₂, which should shift nothing, yet its vacuum step lies 0.26 ± 0.05 V from that of the stack with no layer, for an unknown cause. So the zero of these shifts is unsure by about that much, and those from the blank were mostly more negative than the measured ones.", "threshold_shift_of_all_cells_V": {"mean": -0.38, "standard_error": 0.066, "cells": 128, "mean_from_the_stack_with_no_layer": -0.116}, "r2SCAN": {"vacuum_step_hafnia_less_silica_eV": -0.273, "slab_gap_eV": 3.037, "highest_filled_state_shares": {"O": 0.96, "Si": 0.0, "Hf": 0.04, "Nb": 0.0, "Li": 0.0}, "lowest_empty_state_shares": {"O": 0.32, "Si": 0.01, "Hf": 0.04, "Nb": 0.63, "Li": 0.0}, "threshold_shift_V": -0.693, "largest_force_left_eV_per_angstrom": 0.267, "dopants": {"Li": {"effective_coordination_number": 2.47, "oxygen_bond_angstrom": 1.919, "share_of_its_oxygens_on_Si": 0.67, "share_of_its_oxygens_on_Hf": 0.0}, "Nb": {"effective_coordination_number": 4.4, "oxygen_bond_angstrom": 1.901, "share_of_its_oxygens_on_Si": 0.32, "share_of_its_oxygens_on_Hf": 0.56}}, "Si_O_Si_bridges": 42, "oxygens_on_one_Si": 12, "O_O_bonds": 0}, "HSE06_on_that_structure": {"vacuum_step_hafnia_less_silica_eV": -0.31, "slab_gap_eV": 4.095}, "structure_from_the_learned_potentials": {"cell_angstrom": [10.5, 10.5, 29.0], "elements": "O Si Si Si O O O Si O O O O O O O Si O O Si Si O O Si O O Si O O Si O Si O Si O Si O O O Si O O O O O Si Si O O O Si O O O O Si O O Si O O O O O Si O Si O Si Si Si O O O O Hf O O O Hf Hf O Hf O Hf Hf O O Hf O O O O Hf O O O O Hf Hf O O O Hf O O Hf O O O O Hf O Hf Hf O O Hf Hf Hf O O O O O O O O O Hf O O Hf Hf Hf Hf O O O O Hf O O O O Nb Nb O Nb O O O O Nb Nb O O O Nb O O O O O O O Li Li O", "tags": "000101011001010100111011011100010111100000010000100101010111101011000101121212111112222212121112122222221121222112121211212212111121221211222111111111111111111111111111", "positions_angstrom": [[7.743, 0.365, 5.472], [9.655, 6.299, 8.091], [7.18, 1.645, 6.347], [8.876, 6.06, 10.946], [1.966, 5.513, 5.674], [3.227, 3.83, 9.72], [10.245, 7.582, 7.306], [2.148, 9.429, 10.25], [1.682, 0.419, 10.767], [6.762, 8.245, 5.278], [7.498, 1.3, 7.925], [9.652, 1.192, 10.57], [8.402, 5.485, 7.44], [5.236, 1.303, 11.408], [0.429, 5.288, 8.012], [9.106, 0.467, 11.927], [3.124, 0.401, 6.698], [3.268, 7.054, 7.436], [10.437, 8.341, 11.996], [3.409, 5.221, 10.574], [4.256, 6.286, 9.641], [9.973, 4.476, 5.72], [3.021, 6.79, 14.16], [0.767, 0.411, 15.509], [5.882, 6.712, 7.265], [0.693, 4.259, 11.226], [7.322, 5.865, 11.303], [7.009, 10.096, 10.056], [1.796, 0.036, 7.568], [5.55, 1.588, 6.148], [4.544, 6.226, 8.023], [1.064, 8.37, 10.84], [3.195, 3.532, 8.115], [9.137, 6.807, 9.528], [9.966, 1.041, 14.824], [9.983, 0.87, 13.22], [2.376, 3.496, 14.918], [1.057, 1.199, 8.463], [6.973, 10.341, 8.474], [4.412, 6.795, 5.138], [4.245, 4.676, 7.641], [9.366, 8.758, 5.286], [4.045, 2.17, 8.224], [3.705, 7.476, 12.841], [7.913, 9.271, 5.867], [8.308, 4.665, 6.043], [7.144, 5.593, 5.239], [2.264, 9.379, 8.614], [4.355, 4.902, 11.821], [2.872, 6.86, 5.859], [5.365, 10.351, 8.116], [2.942, 7.886, 15.345], [7.734, 9.245, 7.515], [3.568, 9.18, 10.923], [6.051, 6.814, 5.653], [1.008, 2.968, 10.317], [7.751, 3.126, 6.017], [6.262, 0.112, 11.447], [9.284, 9.394, 11.654], [3.276, 9.956, 13.563], [9.657, 6.915, 12.101], [1.903, 3.441, 7.103], [9.684, 4.673, 10.822], [0.908, 4.65, 6.58], [1.834, 5.434, 10.993], [4.047, 9.048, 12.482], [0.64, 10.018, 6.597], [0.274, 8.526, 6.106], [4.538, 0.976, 7.266], [0.659, 1.443, 10.02], [1.712, 7.989, 5.468], [7.554, 0.728, 12.299], [6.769, 2.793, 17.973], [2.338, 5.854, 22.041], [0.353, 4.087, 18.474], [10.311, 2.358, 21.834], [6.131, 8.332, 16.266], [2.339, 9.354, 22.044], [2.908, 2.396, 19.875], [3.273, 5.871, 20.025], [1.955, 9.426, 17.511], [8.452, 5.809, 19.822], [6.29, 2.112, 15.53], [3.805, 9.353, 23.441], [6.469, 0.61, 22.339], [7.584, 2.361, 22.042], [5.056, 5.859, 21.857], [6.469, 7.608, 22.339], [9.399, 3.926, 19.925], [5.1, 0.607, 23.814], [0.428, 7.509, 16.371], [7.915, 4.11, 23.858], [8.667, 9.537, 20.047], [4.98, 6.406, 19.32], [1.651, 4.155, 20.163], [7.582, 9.359, 22.044], [8.601, 0.542, 15.594], [3.804, 2.352, 23.441], [9.061, 2.358, 23.422], [10.354, 7.608, 23.788], [7.913, 0.611, 23.857], [10.31, 5.857, 21.834], [3.803, 5.853, 23.439], [5.056, 9.358, 21.858], [7.44, 5.84, 18.08], [0.876, 0.33, 18.565], [2.656, 7.602, 23.857], [2.53, 5.908, 18.066], [2.657, 4.103, 23.857], [5.1, 7.604, 23.814], [1.225, 0.603, 22.322], [1.793, 0.642, 20.246], [1.138, 7.59, 18.332], [1.224, 4.103, 22.319], [9.24, 2.892, 17.68], [2.656, 0.603, 23.862], [5.673, 4.707, 18.548], [9.061, 5.857, 23.421], [2.49, 9.815, 15.446], [4.151, 3.996, 19.757], [10.355, 4.105, 23.79], [7.964, 7.666, 20.354], [10.352, 0.608, 23.79], [5.1, 4.107, 23.815], [1.498, 6.113, 14.122], [5.057, 2.36, 21.858], [9.547, 0.866, 19.246], [7.285, 0.591, 20.253], [3.216, 4.823, 16.343], [4.276, 3.388, 17.184], [2.339, 2.352, 22.043], [6.81, 6.434, 16.08], [1.224, 7.604, 22.319], [9.06, 9.357, 23.422], [8.126, 2.374, 19.53], [7.583, 5.858, 22.042], [1.937, 7.42, 20.179], [6.425, 0.272, 17.349], [7.914, 7.608, 23.856], [6.469, 4.109, 22.34], [10.31, 9.358, 21.834], [0.008, 9.033, 19.172], [3.923, 5.542, 14.587], [7.65, 4.496, 15.811], [7.915, 2.802, 16.198], [5.008, 1.558, 17.138], [0.948, 4.585, 16.571], [6.065, 5.297, 12.673], [4.278, 1.331, 18.838], [6.491, 6.38, 14.093], [0.445, 8.545, 13.53], [8.473, 7.973, 15.357], [7.518, 9.51, 16.532], [10.147, 7.234, 14.795], [1.563, 2.328, 18.315], [3.84, 0.598, 16.1], [5.656, 9.348, 12.319], [0.7, 4.161, 14.63], [5.153, 5.652, 16.763], [6.634, 3.72, 13.114], [0.668, 3.794, 12.757], [10.218, 6.089, 18.761], [9.648, 5.474, 14.645], [9.782, 2.682, 15.05], [6.925, 4.218, 20.177], [4.018, 2.126, 10.445], [6.048, 1.991, 13.284], [8.257, 9.016, 18.068]]}, "structure_after_r2SCAN": {"cell_angstrom": [10.5, 10.5, 29.0], "elements": "O Si Si Si O O O Si O O O O O O O Si O O Si Si O O Si O O Si O O Si O Si O Si O Si O O O Si O O O O O Si Si O O O Si O O O O Si O O Si O O O O O Si O Si O Si Si Si O O O O Hf O O O Hf Hf O Hf O Hf Hf O O Hf O O O O Hf O O O O Hf Hf O O O Hf O O Hf O O O O Hf O Hf Hf O O Hf Hf Hf O O O O O O O O O Hf O O Hf Hf Hf Hf O O O O Hf O O O O Nb Nb O Nb O O O O Nb Nb O O O Nb O O O O O O O Li Li O", "tags": "000101011001010100111011011100010111100000010000100101010111101011000101121212111112222212121112122222221121222112121211212212111121221211222111111111111111111111111111", "positions_angstrom": [[7.743, 0.365, 5.472], [9.655, 6.299, 8.091], [7.18, 1.645, 6.347], [9.017, 5.948, 11.002], [1.966, 5.513, 5.674], [3.309, 3.857, 9.712], [10.245, 7.582, 7.306], [2.267, 9.367, 10.24], [1.747, 0.314, 10.781], [6.762, 8.245, 5.278], [7.498, 1.3, 7.925], [9.791, 1.182, 10.63], [8.402, 5.485, 7.44], [5.557, 1.402, 11.526], [0.429, 5.288, 8.012], [9.396, 0.392, 11.995], [3.124, 0.401, 6.698], [3.268, 7.054, 7.436], [10.667, 8.197, 11.967], [3.572, 5.213, 10.588], [4.33, 6.321, 9.64], [9.973, 4.476, 5.72], [3.712, 6.739, 14.105], [1.438, 0.178, 15.389], [5.882, 6.712, 7.265], [0.916, 4.213, 11.322], [7.476, 5.708, 11.362], [7.166, 10.16, 10.042], [1.796, 0.036, 7.568], [5.55, 1.588, 6.148], [4.544, 6.226, 8.023], [1.257, 8.216, 10.778], [3.195, 3.532, 8.115], [9.202, 6.71, 9.571], [10.635, 0.894, 14.818], [10.359, 0.786, 13.236], [3.159, 3.505, 14.814], [1.057, 1.199, 8.463], [6.973, 10.341, 8.474], [4.412, 6.795, 5.138], [4.245, 4.676, 7.641], [9.366, 8.758, 5.286], [4.045, 2.17, 8.224], [4.186, 7.383, 12.692], [7.913, 9.271, 5.867], [8.308, 4.665, 6.043], [7.144, 5.593, 5.239], [2.264, 9.379, 8.614], [4.63, 4.749, 11.7], [2.872, 6.86, 5.859], [5.365, 10.351, 8.116], [3.835, 7.785, 15.312], [7.734, 9.245, 7.515], [3.726, 9.157, 10.859], [6.051, 6.814, 5.653], [1.199, 2.899, 10.43], [7.751, 3.126, 6.017], [6.526, 0.176, 11.471], [9.567, 9.326, 11.702], [3.616, 9.815, 13.523], [9.825, 6.826, 12.113], [1.903, 3.441, 7.103], [9.894, 4.591, 10.933], [0.908, 4.65, 6.58], [2.02, 5.423, 11.086], [4.346, 9.002, 12.355], [0.64, 10.018, 6.597], [0.274, 8.526, 6.106], [4.538, 0.976, 7.266], [0.794, 1.408, 10.058], [1.712, 7.989, 5.468], [7.847, 0.641, 12.39], [7.593, 2.649, 18.016], [3.46, 5.832, 22.065], [1.27, 4.016, 18.542], [11.433, 2.336, 21.858], [6.951, 8.072, 16.437], [3.461, 9.332, 22.068], [3.867, 2.367, 19.868], [4.241, 5.823, 19.995], [2.87, 9.409, 17.577], [9.375, 5.77, 19.792], [7.032, 1.981, 15.583], [4.927, 9.331, 23.465], [7.591, 0.588, 22.363], [8.706, 2.339, 22.066], [6.179, 5.837, 21.881], [7.591, 7.586, 22.364], [10.356, 3.898, 19.983], [6.222, 0.585, 23.838], [1.384, 7.673, 16.35], [9.037, 4.088, 23.882], [9.609, 9.498, 20.074], [5.935, 6.334, 19.247], [2.646, 4.144, 20.161], [8.704, 9.337, 22.068], [9.298, 0.468, 15.68], [4.927, 2.33, 23.465], [10.184, 2.336, 23.446], [11.476, 7.586, 23.813], [9.035, 0.589, 23.881], [11.432, 5.835, 21.858], [4.926, 5.831, 23.463], [6.178, 9.336, 21.882], [8.393, 5.712, 18.032], [1.807, 0.278, 18.677], [3.779, 7.58, 23.882], [3.464, 5.867, 18.031], [3.779, 4.081, 23.881], [6.222, 7.582, 23.839], [2.347, 0.581, 22.346], [2.811, 0.594, 20.286], [2.061, 7.541, 18.363], [2.347, 4.081, 22.344], [10.068, 2.84, 17.744], [3.778, 0.581, 23.886], [6.616, 4.642, 18.516], [10.184, 5.835, 23.446], [3.194, 9.686, 15.506], [5.14, 3.939, 19.761], [11.477, 4.083, 23.814], [8.857, 7.619, 20.343], [11.474, 0.586, 23.814], [6.222, 4.085, 23.84], [2.226, 6.05, 14.199], [6.18, 2.338, 21.882], [10.5, 0.84, 19.345], [8.219, 0.56, 20.271], [4.087, 4.78, 16.303], [4.964, 3.278, 17.16], [3.461, 2.33, 22.068], [7.75, 6.271, 15.974], [2.346, 7.582, 22.344], [10.182, 9.335, 23.446], [9.039, 2.341, 19.589], [8.706, 5.836, 22.067], [2.938, 7.392, 20.165], [7.086, 0.102, 17.35], [9.037, 7.586, 23.88], [7.591, 4.087, 22.364], [11.432, 9.336, 21.858], [0.922, 8.96, 19.21], [4.721, 5.503, 14.387], [8.431, 4.249, 15.739], [8.716, 2.616, 16.3], [5.745, 1.457, 17.068], [1.843, 4.482, 16.624], [6.272, 5.239, 12.845], [5.128, 1.238, 18.82], [7.238, 6.275, 14.067], [0.867, 8.373, 13.422], [9.261, 7.882, 15.458], [8.238, 9.364, 16.628], [10.945, 7.189, 14.893], [2.431, 2.259, 18.373], [4.553, 0.541, 15.998], [5.924, 9.345, 12.211], [1.434, 4.062, 14.718], [6.06, 5.446, 16.646], [6.787, 3.645, 13.231], [1.045, 3.79, 12.867], [11.155, 6.05, 18.752], [10.419, 5.433, 14.943], [10.628, 2.52, 15.151], [7.897, 4.189, 20.164], [4.547, 2.705, 10.928], [6.591, 1.861, 13.539], [9.125, 9.035, 18.13]]}, "run_times": ["melt and quench of 2 cells with the learned potential PET-MAD, 64 runs (168 atoms): 2,368 to 6,025 s each on 4 vCPUs (AMD EPYC, Intel Xeon).", "r²SCAN relaxation, 128 runs (168 atoms): 86 to 1,017 s each on 16 vCPUs (AMD EPYC, Intel Xeon).", "HSE06 single point, 4 runs (168 atoms): 381 to 480 s each on 16 vCPUs (AMD EPYC)."]}